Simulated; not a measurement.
{"property": "adsorption energy", "adsorbate": "F", "adsorbate_name": "fluorine atom", "adsorbate_formula": "F", "surface": "bare RuAl(110)", "series": ["Adsorption of single atoms on bare RuAl(110), changing the element", "Adsorption of the radicals CH3, NH2, OH and F on bare RuAl(110), changing the element", "Adsorption of F on bare silicides and aluminides, changing the compound"], "definition": "The energy of the slab with one adsorbate, less those of the relaxed clean slab and the free adsorbate, so that a negative one means binding. It has no zero-point, thermal or spin–orbit term.", "method": "Plane-wave PAW DFT, with a dipole correction and Gaussian smearing of 0.2 eV, extrapolated to none. r²SCAN+rVV10 relaxed the slabs at a cutoff of 570 eV with a shifted 2×2 mesh, and their energies are single points with a Γ-centred 3×3 mesh. rev-vdW-DF2, vdW-DF2 and RPBE each relaxed the lowest structure and its references again, with no search of its own (so a looser form may be lower in it) and with the slab scaled to its own lattice, at 510 eV (570 for vdW-DF2). The free adsorbate is in a box, at Γ with 0.01 eV of smearing. The DFT code's cutoffs are the middle of a smooth edge, and its single points have its search for lower electronic states. The slab's runs have no spin, though r²SCAN+rVV10 would lower the clean one's free energy at this smearing by 0.04 eV by making it magnetic, which is probably an artefact.", "slab": "The slab was cut from the bulk crystal, with 4 atomic layers. The lowest 2 are held at the bulk's places. Its cell has 32 Ru and 32 Al, and one adsorbate on one side, which is 1.00 per nm².", "search": "The learned potential PET-MAD with D3 and another learned potential proposed poses from 128 starts and 8 further moves. DFT took a few steps in 6 trials, and went on to relax 2. The search didn't look for reactions with the surface or for sites beneath it, which may lie lower. Starts were put in contact, so a barrier may lie between the gas and a structure here.", "known_errors": "Against 21 measured energies of atoms, CH₃, CO and NO on late transition metals, most at a higher coverage than ours, r²SCAN+rVV10 failed our check. It missed them by 0.55 eV on average (23% of their mean), always binding too strongly, and changes between like cases by 0.14 eV (38%). The other methods' errors in the energies were 20% in rev-vdW-DF2, 8% in vdW-DF2 and 8% in RPBE. For CO and NO alone r²SCAN+rVV10's error was 51%, and it put CO on another site on 4 of 5 metals where it is measured on top. None of those adsorbates had F. Against the RPA on its own structures, on Cu, Ru, Mo and TiN, r²SCAN+rVV10 bound molecules more strongly by 0.42 eV on average (44%, in 38 cases), and atoms and radicals by 0.45 eV (12%, in 17). rev-vdW-DF2 did so by 21% and 13%. In 70 random cases, two searches that were at least as thorough as this one differed by over 0.05 eV in five (by up to 1.2 eV, or about 50%), and in a sixth only one of them found a minimum with the molecule whole. So a lower structure is missed in a few per cent or more. In 25 cases, 1.3 to 2 times the area moved the energy by 0.02 eV on average (1%), and 0.19 at most. On ten metallic faces two more held layers moved CO's and O's energies by 0.06 eV on average (2%), and by 0.13 at most.", "adsorption_energy_eV": {"r²SCAN+rVV10": -4.63, "rev-vdW-DF2": -4.74, "vdW-DF2": -4.65, "RPBE": -4.26}, "the_same_from_half_of_F2_eV": {"r²SCAN+rVV10": -3.77, "rev-vdW-DF2": -3.56, "vdW-DF2": -3.74, "RPBE": -3.27}, "in_r²SCAN+rVV10": {"geometry": {"about": "A bond here is a distance within 0.4 Å of the sum of two covalent radii, or 0.3 Å with H.", "binding": "It is bonded to 1 Al and 1 Ru of the surface.", "bonds_to_the_surface": {"adsorbate F to surface Al": {"ang": [1.76], "bond_index_ICOBI": [0.46]}, "adsorbate F to surface Ru": {"ang": [2.41], "bond_index_ICOBI": [0.09]}}, "height_of_its_lowest_F_over_the_outermost_Al_and_Ru_ang": 1.48, "largest_move_in_the_slab_but_for_H_ang": {"Al": 0.23}, "shortest_distance_to_its_periodic_images_ang": 10.31}, "parts_of_the_energy_eV": {"straining_the_slab": 0.18, "joining_the_two_in_those_shapes": -4.81}, "rVV10's_term_within_the_whole_eV": -0.08, "bader_charges_e": {"net_on_the_adsorbate's_atoms": -0.86, "at_its_closest_bonds_before_and_after": {"surface Al": [1.72, 2.09], "surface Ru": [-1.84, -1.53]}}, "work_function_clean_and_covered_eV": [4.82, 4.96], "d_band_centre_of_the_clean_site_from_the_fermi_level_eV": {"Ru": -0.92}, "moments_muB": {"free_adsorbate": 1.0, "clean_slab": 0.0, "slab_with_the_adsorbate": 0.0, "of_which_on_the_adsorbate_by_hirshfeld": 0.0}, "vibrations": {"about": "Harmonic and unscaled. The slab is fixed but for atoms bonded to the adsorbate (unless 6.5 or more times as heavy as their partner), so some modes are partly the slab's. The zero-point change is with all of it fixed. The adsorbed list has only modes with over 12% of their kinetic energy on the adsorbate. Modes against the surface are rough, and those under 100 cm⁻¹ aren't listed.", "adsorbed_per_cm": [605], "change_of_zero_point_energy_on_adsorption_eV": 0.04}, "other_relaxed_structures": [{"binding": "It is bonded to 2 Al of the surface.", "closest_bonds": ["adsorbate F to surface Al, 1.95 Å", "adsorbate F to surface Al, 1.95 Å"], "energy_from_the_same_zero_eV": -4.58}], "structure": {"about": "In Å, from the slab's nearest atom, with z along the outward normal.", "cell_ang": [[11.907, 0.0, 0.0], [-5.954, 8.42, 0.0], [0.0, 0.0, 23.0]], "adsorbate": ["F 0.03 -1.06 1.41"], "nearest_atoms_of_the_slab": ["Al 0.00 0.00 0.00", "Ru 1.42 -2.37 -0.05", "Ru -1.41 -2.38 -0.06", "Al 2.97 -0.23 -0.07", "Al -2.96 -0.24 -0.07", "Ru 1.55 1.97 -0.07", "Ru -1.55 1.97 -0.07", "Al 0.01 -4.52 -0.09", "Al 0.00 -2.34 -2.17", "Ru 1.48 -0.23 -2.12"]}}, "as_the_other_functionals_relaxed_it": {"rev-vdW-DF2": {"lattice_longer_by_percent": 0.5, "bond_from_its_F_to_Al_ang": 1.77}, "vdW-DF2": {"lattice_longer_by_percent": 2.7, "binding": "It is bonded to 1 Al of the surface.", "bond_from_its_F_to_Al_ang": 1.76}, "RPBE": {"lattice_longer_by_percent": 1.5, "binding": "It is bonded to 1 Al of the surface.", "bond_from_its_F_to_Al_ang": 1.77}}, "orbital_levels_from_the_vacuum_eV": {"about": "An empty level within 1.2 eV of the vacuum is left out.", "r²SCAN+rVV10": {"free_adsorbate": {"highest_filled": -10.74, "lowest_empty": -8.07}}}, "runs_below": "They are those on the slab with its adsorbate, and any that ran out of memory. The references' had like inputs, and are left out with their warnings. The first steps were stopped after six on purpose, which the DFT code can call a failure.", "run_times": ["relaxations with a learned potential, and not DFT (65 atoms): 3 s on one shared H100.", "search for poses with the learned potential PET-MAD-S 1.6.0 and D3 (65 atoms): 275 s on 16 vCPUs (AMD EPYC).", "r²SCAN+rVV10 first steps from several poses in the DFT code, 2 runs (65 atoms): 219 to 286 s each on 8 vCPUs (AMD EPYC).", "r²SCAN+rVV10 forces at displaced structures, for vibrations, in the DFT code (65 atoms): 774 s on 8 vCPUs (AMD EPYC).", "r²SCAN+rVV10 single point, 2 runs (65 atoms): 281 to 380 s each on 8 vCPUs (AMD EPYC).", "rev-vdW-DF2 relaxation (65 atoms): 248 s on 8 vCPUs (AMD EPYC).", "rev-vdW-DF2 single point (65 atoms): 51 s on 8 vCPUs (AMD EPYC).", "vdW-DF2 relaxation (65 atoms): 116 s on 8 vCPUs (AMD EPYC).", "vdW-DF2 single point (65 atoms): 75 s on 8 vCPUs (AMD EPYC).", "RPBE relaxation (65 atoms): 136 s on 8 vCPUs (AMD EPYC).", "RPBE single point (65 atoms): 55 s on 8 vCPUs (AMD EPYC)."]}